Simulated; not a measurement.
{"formula": "Ca4LaO(BO3)3", "space_group": "Cm", "property": "relaxed structure and ground state", "method": {"name": "r²SCAN+D3", "program": "dft", "in_general": "The crystal is relaxed with density functional theory in a plane-wave PAW code, using r²SCAN+D3, with spin. That is r²SCAN, a meta-GGA functional, with the D3(BJ) correction for dispersion forces. DFT starts from a learned potential's guess (PET-MAD or PET-OMat) where that lies near the starting structure, and from the starting structure too where the guess goes far. A few collinear magnetic orders are tried wherever a moment survives, and the relaxation keeps the starting symmetry unless such an order lowers it. All this is at 0 K, for perfectly ordered crystals, without zero-point energy, spin–orbit coupling or a Hubbard U. D3 adds an attraction between pairs of atoms, whose strength goes by their elements and their numbers of neighbours. It is used with Becke–Johnson damping and without its three-body term. D4 has one, but its pair terms differ too, since they depend on charges and have other fitted numbers. In the binding between layers, chains or molecules, that difference outweighed the triples in about half of 38 crystals that we compared. For some elements the pairs' strength can change abruptly with the number of neighbours, which put steps of up to 75 meV per atom in the energies of their measured crystals as we scaled the cells. Such steps turned up with Cr, Mn, Fe, Co, Ni, Ge, Mo, Tc, Ru, Pd, In, Sn, W, Re, Tl and Pb, though seldom with some of them."}, "values": {"volume_Å3_per_atom": 12.78, "density_g_per_cm3": 3.55, "formation_energy_eV_per_atom": -3.253, "band_gap_eV": 5.01, "least_direct_gap_eV": 5.01, "magnetic_order": "none"}, "structure": {"cell": {"a": 8.121, "b": 15.989, "c": 3.614, "beta": 101.39}, "sites": [["Ca", "4b", 0, 0.1144, 0], ["Ca", "4b", 0.1288, 0.3183, 0.3378], ["La", "2a", 0.3531, 0, 0.6645], ["B", "2a", 0.7412, 0, 0.3764], ["B", "4b", 0.3135, 0.1957, 0.7587], ["O", "2a", 0.1726, 0, 0.0812], ["O", "2a", 0.568, 0, 0.2779], ["O", "4b", 0.1604, 0.1686, 0.5591], ["O", "4b", 0.323, 0.2704, 0.9489], ["O", "4b", 0.3262, 0.4251, 0.4253], ["O", "4b", 0.4564, 0.1483, 0.7625]], "relaxed_in": "r²SCAN+D3", "starting_structure": "a measured one from the Crystallography Open Database", "before_relaxation": {"space_group": "Cm", "cell": {"a": 8.183, "b": 16.11, "c": 3.623, "beta": 101.36}, "sites": [["Ca", "4b", 0, 0.1138, 0], ["Ca", "4b", 0.124, 0.32, 0.3307], ["La", "2a", 0.3505, 0, 0.6651], ["B", "2a", 0.7419, 0, 0.3761], ["B", "4b", 0.3127, 0.1954, 0.7531], ["O", "2a", 0.1752, 0, 0.0811], ["O", "2a", 0.5707, 0, 0.2791], ["O", "4b", 0.1591, 0.1699, 0.5582], ["O", "4b", 0.3238, 0.2703, 0.9421], ["O", "4b", 0.3274, 0.4256, 0.4252], ["O", "4b", 0.454, 0.1478, 0.7587]]}}, "measured": ["Measured at an unlisted temperature: a = 8.183 Å, b = 16.110 Å, c = 3.623 Å and β = 101.36° (Zhurnal Neorganicheskoi Khimii 48, 5, 2003; COD 1510887). The relaxed volume is 1.8% smaller. In the measured cell, the relaxed fractional coordinates put every atom within 0.05 Å of its measured place."], "notes_on_the_results": {"notes": ["Relaxed Ca₄LaO(BO₃)₃: space group Cm, 18 atoms in the primitive cell, 12.78 Å³ per atom, 3.55 g/cm³", "Neighbours: Ca1 has 6 O at 2.29 to 2.41 Å [CaO₆ octahedron, angles 80 to 100°]. Ca2 has 8 O (6 at 2.32 to 2.56 and 2 at 2.95 to 2.96 Å). La has 6 O at 2.30 to 2.54 Å [LaO₆ octahedron, uneven bonds, angles 74 to 105°; 2 more O at 3.10 Å]. B1 and B2 have 3 O at 1.37 to 1.38 Å. O1 has 2 Ca at 2.29 Å and 2 La at 2.30 and 2.32 Å. O2 has 1 B at 1.38 Å, 2 La at 2.44 and 2.54 Å and 2 Ca at 2.95 Å. O3 and O5 have 1 B at 1.38 Å and 3 Ca at 2.32 to 2.52 Å. O4 has 1 B at 1.37 Å and 4 Ca (3 at 2.32 to 2.56 and 1 at 2.96 Å). O6 has 1 B at 1.38 Å, 2 Ca at 2.33 Å and 1 La at 2.52 Å. The shortest Ca–B distance is 2.74 Å, Ca–Ca 3.57 Å, La–La 3.61 Å and Ca–La 3.80 Å.", "Formation energy: −3.253 eV per atom, from fcc Ca (space group Fm-3m), double hcp La (space group P6_3/mmc), α-rhombohedral B (space group R-3m) and O₂ molecules.", "Magnetism: no moments survive from a start with parallel spins.", "Band gap (r²SCAN+D3): 5.01 eV, direct, at Γ."]}, "run_times": {"this_calculation": ["r²SCAN+D3 single point (18 atoms, 48 k-points, spin-polarised): 33 s on 4 vCPUs (Intel Xeon).", "r²SCAN+D3 single point (18 atoms, 192 k-points): 8 s on 16 vCPUs (AMD EPYC).", "r²SCAN+D3 relaxation (18 atoms, 48 k-points, 5 steps): 7 s on 16 vCPUs (AMD EPYC).", "r²SCAN+D3 single point with band energies (18 atoms, 48 k-points, bands at 94 k-points): 11 s on 16 vCPUs (AMD EPYC).", "r²SCAN+D3 single point with band energies (18 atoms, 48 k-points, bands at 20 k-points): 22 s on 4 vCPUs (Intel Xeon).", "s-dftd3, D3 dispersion energies at several volumes (18 atoms): 1 s on 4 vCPUs (AMD EPYC).", "Together these used 11 vCPU-minutes."]}}